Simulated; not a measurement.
{"formula": "RbH2PO4", "space_group": "Fdd2", "property": "piezoelectric response", "method": {"name": "r²SCAN, from the Berry phases and stresses of strained cells, the Born charges and the vibrations at Γ, at 0 K", "program": "dft", "known_error": "In our tests of r²SCAN on three crystals like wurtzite, d₃₃ was 2 to 20% from the measured one, and a soft crystal's coefficients, or those whose electrons' and atoms' parts largely cancel, can be much further off."}, "notes": ["The H nuclei's zero-point motion is left out, and can change the response greatly where a hydrogen bond is short or a group of atoms turns easily.", "The coefficients are the independent ones of one domain, in Voigt's notation, with x along a and y in the plane of a and b. e is for a held strain, and d for a free crystal. Both change sign in the inverted crystal.", "The remaining notes are on the crystal's structure and ground state.", "The gap in r²SCAN is typically 20 to 30% too narrow, by our tests."], "values": {"largest_longitudinal_e_C_per_m2": 0.05, "largest_longitudinal_d_pC_per_N": 2.0, "largest_shear_d_pC_per_N": 3.5, "size_of_hydrostatic_d_pC_per_N": 1.6, "largest_longitudinal_g_mV_m_per_N": 47.2, "largest_thickness_coupling_k2_percent": 0.1, "largest_shear_thickness_coupling_k2_percent": 0.5, "largest_clamped_film_e31f_C_per_m2": 0.11, "largest_harvesting_figure_GPa": 0.31, "e_C_per_m2": {"e15": 0.0, "e24": 0.01, "e31": 0.1, "e32": 0.08, "e33": -0.05}, "d_pC_per_N": {"d15": 0.4, "d24": 0.6, "d31": 2.5, "d32": 1.1, "d33": -2.0}, "elastic_constants_GPa": {"C11": 37.6, "C12": 29.0, "C13": 14.6, "C22": 36.3, "C23": 14.6, "C33": 54.4, "C44": 10.0, "C55": 10.6, "C66": 42.4}}, "structure": {"cell": {"a": 10.739, "b": 10.878, "c": 7.285}, "sites": [["Rb", "8a", 0, 0, 0], ["H", "16b", 0.0708, 0.2095, 0.6346], ["P", "8a", 0, 0, 0.5187], ["O", "16b", 0.0289, 0.3856, 0.1287], ["O", "16b", 0.1138, 0.0288, 0.3873]], "relaxed_in": "r²SCAN", "starting_structure": "a calculated one from the Materials Project"}, "ground_state": {"method": "r²SCAN", "program": "dft", "energy_above_hull_meV_per_atom": 0, "magnetic_order": "none"}, "notes_on_the_results": {"notes": ["The longitudinal e is largest in size along c, at −0.05 C/m². Of that, +0.06 comes from the electrons with the atoms held, and −0.11 from the atoms' shifts, to which the vibration at 123 cm⁻¹ (53% Rb, 33% O and 14% P, by kinetic energy) gives −0.16.", "A plate's most nearly longitudinal thickness vibration has a coupling k² of up to 0.1%, with the plate's normal along c. Along it, the static permittivity with the cell held is 4.6, and the stiffness against stretching is 54 GPa. A shear thickness vibration's k² is up to 0.5%, with the normal along (x, y, z) = (0.56, 0.00, 0.83). Its motion is along (x, y, z) = (0.92, 0.00, −0.40), with an e of 0.06 C/m² in size and a stiffness at zero field of 14.0 GPa. The static permittivity along that normal is 5.3.", "In a film that its substrate holds in the plane, the transverse coefficient e₃₁,f, which is the charge on its faces for a stretch in the plane, is up to 0.11 C/m² in size, with the film's normal along c. With that normal, e₃₁,f is +0.11 C/m² for a stretch along (x, y, z) = (1.00, 0.00, 0.00), against +0.10 for one across that. Of the +0.11, +0.16 comes from the electrons with the atoms held, and −0.05 from the atoms' shifts. The harvesting figure e₃₁,f²/ε is up to 0.31 GPa, with the normal along c, where the film's relative permittivity is 4.7.", "In size, the largest longitudinal d is 2.0 pC/N, along c. The largest voltage coefficient g of a plate with electrodes on its faces, which is d over the free crystal's permittivity, both along its normal, is 47.2 mV m/N, along c. The largest shear coefficient of any cut is 3.5 pC/N in size, with the field along (x, y, z) = (0.57, 0.00, 0.82), and the shear in a plane that contains the field. The hydrostatic coefficient, which is the polarisation that an equal pressure on all sides gives, is 1.6 pC/N in size. For a field along the polar axis, in whichever sense gives the larger result, the least of the three principal strain coefficients is −2.0 pC/N."]}, "run_times": {"this_property": ["r²SCAN DFPT Γ-point phonons, permittivity and Born charges with their ground state (16 atoms, 45 k-points, further k-points of its own for the field's response): 23 s on 16 vCPUs (AMD EPYC).", "r²SCAN single point with Berry-phase polarisation, 7 runs (16 atoms, 4×4×4 k-mesh): 12 to 14 s each on 4 vCPUs (AMD EPYC), summing to 93 s.", "Together these used 12 vCPU-minutes."]}}